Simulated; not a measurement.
{"material": "amorphous SiO₂/largely crystalline HfO₂ with an oxide layer of 75% Al and 25% W", "family": "dipole layers between amorphous silica and largely crystalline hafnia", "design": {"dopant": "W", "codopant": "Al", "share": 75}, "added_cations_1e14_per_cm2": {"Al": 5.44, "W": 1.81}, "method": "Learned potentials made this structure. NEP89 quenched the two films, and PET-MAD relaxed them, and then, with every mass set to 25 u, melted the middle of the stack at 5000 K, held it at 3200 K for 4.5 ps, cooled it to 1400 K in 9 ps and then to 100 K, and relaxed it. r²SCAN at 500 eV (PAW, Γ point, dipole correction) then relaxed it for up to 12 steps, towards 0.12 eV/Å. Atoms tagged 0 stayed where the potentials put them, and those tagged 2 moved as one body. The undoped stacks' and crystalline oxides' values were calculated beforehand in the DFT code, with the same PAW files. A threshold shift is the vacuum step of a blank, which is the same stack with a layer of HfO₂, less this stack's.", "check_against_measurements": "This method missed its check: for six elements, differences between mean shifts were 0.32 V off, where 0.25 was allowed and predicting no change gives 0.44. That supports a large change's direction, and not its size. The other quantities are unchecked. Measured with Al alone, in other stacks: +40 mV for each 10¹⁴/cm² (Suarez-Segovia et al., IEEE Electron Device Letters), and +0.12 V for 0.56 nm of its oxide (Zheng et al., IEEE Transactions on Electron Devices, 2022). No measured shift was compared for W.", "limits": "There is no silicon channel, gate metal or fixed charge, and the layer was put at the interface by hand. The potentials have no explicit long-range electrostatics. PET-MAD's energies favour large dipoles more than r²SCAN's do, so it probably exaggerates differences between layers. The slab's free faces can set its gap. The melt's height is fixed by an assumed volume for each oxide, which the added thickness mostly repeats.", "note": "This is one small glass. Its step scatters from glass to glass by 0.6 to 1.2 V, depending on the layer, so only the mean of many is a prediction. A state's shares are as the DFT code divides it among the atoms, and another division would give other shares.", "zero_of_the_shifts": "The blank only adds HfO₂ to HfO₂, which should shift nothing, yet its vacuum step lies 0.26 ± 0.05 V from that of the stack with no layer, for an unknown cause. So the zero of these shifts is unsure by about that much, and those from the blank were mostly more negative than the measured ones.", "threshold_shift_of_all_cells_V": {"mean": 0.065, "standard_error": 0.077, "cells": 125, "mean_from_the_stack_with_no_layer": 0.329}, "r2SCAN": {"vacuum_step_hafnia_less_silica_eV": -1.379, "slab_gap_eV": 3.001, "highest_filled_state_shares": {"O": 0.95, "Si": 0.02, "Hf": 0.0, "Al": 0.04, "W": 0.0}, "lowest_empty_state_shares": {"O": 0.42, "Si": 0.03, "Hf": 0.02, "Al": 0.0, "W": 0.53}, "threshold_shift_V": -0.229, "largest_force_left_eV_per_angstrom": 0.384, "dopants": {"Al": {"effective_coordination_number": 4.28, "oxygen_bond_angstrom": 1.782, "share_of_its_oxygens_on_Si": 0.26, "share_of_its_oxygens_on_Hf": 0.61}, "W": {"effective_coordination_number": 4.15, "oxygen_bond_angstrom": 1.798, "share_of_its_oxygens_on_Si": 0.22, "share_of_its_oxygens_on_Hf": 0.33}}, "Si_O_Si_bridges": 43, "oxygens_on_one_Si": 10, "O_O_bonds": 0}, "structure_from_the_learned_potentials": {"cell_angstrom": [10.5, 10.5, 29.0], "elements": "O O O Si O Si O Si O O O Si Si O Si O Si O O Si O O O Si Si O O O Si Si O Si O Si O Si O Si O Si O O Si O Si O O O O Si O O O O O O O O O O Si O Si O Si O O O O O Si O Hf Hf O Hf O O O O O O Hf O Hf Hf O Hf O Hf O O O O O Hf Hf Hf O O Hf O Hf O O O O Hf Hf O O O Hf O O O Hf O O Hf O O O Hf O O O O O O Hf O Hf O O O Hf O O Hf O O Hf O O O Al O O O O Al O O O O O O Al W W Al O O Al Al O", "tags": "11101001101000111110100100000011100101010110010010110101001111001000111022211212212212111122111211121212112121212212112221222121211121221212122111111111111111111111111", "positions_angstrom": [[2.436, 5.918, 10.03], [3.661, 1.786, 11.615], [4.746, 0.196, 9.904], [3.048, 6.274, 8.554], [5.763, 5.966, 10.031], [3.704, 4.766, 6.089], [3.866, 1.414, 7.6], [3.604, 0.248, 11.056], [0.32, 8.347, 12.526], [5.513, 8.206, 5.475], [6.841, 4.998, 12.198], [8.765, 9.824, 6.407], [5.03, 0.634, 8.416], [2.208, 0.648, 5.651], [1.426, 7.62, 13.523], [6.966, 0.002, 11.449], [5.648, 7.266, 9.094], [8.553, 8.432, 11.374], [8.449, 1.586, 9.979], [8.962, 6.721, 6.598], [2.502, 6.896, 12.512], [8.94, 5.704, 7.878], [10.147, 10.12, 5.563], [2.23, 5.577, 11.618], [7.987, 1.631, 8.394], [7.657, 6.452, 5.628], [0.04, 3.918, 9.035], [5.44, 9.821, 7.525], [5.764, 9.775, 5.918], [8.961, 4.293, 8.675], [3.909, 9.791, 12.289], [7.019, 8.914, 11.287], [0.694, 1.451, 8.878], [3.611, 1.467, 5.999], [2.461, 5.691, 5.486], [6.459, 4.653, 10.646], [8.666, 0.412, 7.597], [8.136, 1.109, 11.488], [1.766, 6.825, 7.733], [1.045, 10.403, 9.168], [6.324, 6.992, 7.672], [7.886, 4.393, 9.91], [3.731, 3.23, 10.915], [6.371, 1.542, 8.467], [6.106, 6.777, 6.066], [9.517, 0.284, 12.072], [8.414, 3.063, 7.745], [5.112, 5.533, 5.663], [2.328, 10.366, 10.124], [1.471, 6.856, 6.124], [6.346, 8.447, 9.924], [10.47, 9.507, 10.013], [4.819, 0.511, 5.323], [3.349, 4.43, 11.936], [8.879, 8.308, 7.003], [5.309, 3.5, 10.488], [3.632, 4.993, 7.71], [3.628, 3.132, 5.677], [0.785, 5.029, 12.173], [0.442, 2.52, 11.233], [9.968, 9.224, 11.515], [6.285, 8.293, 12.622], [1.202, 9.896, 6.069], [1.726, 8.403, 5.59], [6.912, 4.839, 13.792], [1.096, 9.805, 7.674], [4.09, 7.516, 8.753], [7.354, 10.024, 5.59], [7.83, 2.162, 12.635], [2.56, 3.178, 9.754], [0.956, 2.79, 9.76], [10.402, 6.494, 5.857], [4.129, 9.441, 23.243], [9.386, 9.436, 23.255], [5.276, 0.688, 23.677], [2.854, 9.403, 19.529], [1.872, 4.11, 19.981], [0.35, 2.436, 21.859], [1.491, 9.298, 17.99], [5.602, 5.94, 21.858], [5.272, 4.191, 23.672], [4.538, 5.103, 18.762], [4.125, 5.938, 23.243], [8.132, 2.436, 21.672], [5.776, 1.093, 18.196], [1.467, 0.688, 22.141], [7.034, 4.225, 20.11], [0.314, 7.56, 18.385], [0.009, 4.073, 16.038], [8.23, 5.94, 19.526], [0.353, 9.438, 21.86], [8.127, 5.94, 21.672], [1.721, 0.773, 19.948], [9.594, 4.193, 19.724], [1.717, 6.014, 18.077], [1.462, 7.687, 22.137], [8.475, 4.161, 16.665], [3.042, 2.333, 19.553], [7.006, 7.661, 19.939], [2.836, 0.693, 23.616], [0.1, 0.282, 17.804], [0.029, 7.683, 23.67], [3.174, 6.157, 19.524], [5.272, 7.689, 23.674], [0.66, 6.51, 14.445], [4.016, 0.392, 18.833], [8.09, 0.689, 23.634], [10.485, 4.728, 13.979], [4.126, 2.438, 23.245], [1.212, 1.338, 16.281], [2.875, 5.935, 21.654], [9.471, 7.583, 19.825], [1.463, 4.186, 22.138], [2.881, 9.449, 21.656], [2.275, 2.932, 17.795], [5.607, 9.441, 21.864], [8.522, 2.434, 19.582], [7.15, 5.24, 17.801], [2.832, 4.19, 23.612], [9.384, 2.434, 23.255], [0.347, 5.935, 21.855], [9.642, 5.829, 17.824], [8.087, 7.689, 23.629], [6.717, 4.189, 22.154], [0.029, 4.185, 23.673], [4.673, 2.088, 16.744], [2.879, 2.436, 21.654], [9.435, 0.582, 19.457], [2.833, 7.69, 23.606], [6.92, 0.7, 19.977], [8.097, 9.339, 19.45], [7.752, 8.474, 15.335], [9.381, 5.934, 23.254], [7.071, 10.076, 17.673], [8.086, 4.188, 23.628], [8.136, 9.446, 21.673], [0.656, 4.25, 18.26], [0.033, 0.685, 23.676], [1.578, 7.716, 20.036], [6.721, 0.69, 22.158], [4.062, 7.898, 19.302], [5.606, 2.438, 21.865], [6.716, 7.689, 22.155], [6.241, 3.529, 14.387], [6.86, 0.465, 14.919], [6.15, 6.156, 14.475], [0.403, 1.518, 12.598], [2.187, 8.668, 14.432], [4.986, 2.672, 19.3], [2.766, 3.461, 15.006], [7.193, 2.732, 17.995], [5.948, 4.105, 18.694], [3.41, 0.738, 14.879], [8.406, 2.602, 15.474], [8.46, 5.022, 14.423], [1.535, 0.352, 12.89], [9.482, 0.412, 16.105], [9.453, 9.048, 17.826], [7.881, 10.14, 16.059], [6.292, 7.974, 14.419], [2.999, 2.085, 15.984], [7.183, 2.033, 14.29], [0.056, 2.585, 13.943], [4.93, 8.61, 15.194], [10.156, 2.095, 15.62], [2.84, 10.081, 13.664], [9.809, 2.588, 17.826]]}, "structure_after_r2SCAN": {"cell_angstrom": [10.5, 10.5, 29.0], "elements": "O O O Si O Si O Si O O O Si Si O Si O Si O O Si O O O Si Si O O O Si Si O Si O Si O Si O Si O Si O O Si O Si O O O O Si O O O O O O O O O O Si O Si O Si O O O O O Si O Hf Hf O Hf O O O O O O Hf O Hf Hf O Hf O Hf O O O O O Hf Hf Hf O O Hf O Hf O O O O Hf Hf O O O Hf O O O Hf O O Hf O O O Hf O O O O O O Hf O Hf O O O Hf O O Hf O O Hf O O O Al O O O O Al O O O O O O Al W W Al O O Al Al O", "tags": "11101001101000111110100100000011100101010110010010110101001111001000111022211212212212111122111211121212112121212212112221222121211121221212122111111111111111111111111", "positions_angstrom": [[2.464, 5.936, 10.019], [3.658, 1.795, 11.582], [4.752, 0.193, 9.9], [3.048, 6.274, 8.554], [5.745, 5.975, 10.021], [3.704, 4.766, 6.089], [3.866, 1.414, 7.6], [3.602, 0.246, 11.038], [0.368, 8.338, 12.466], [5.513, 8.206, 5.475], [6.781, 4.966, 12.148], [8.765, 9.824, 6.407], [5.03, 0.634, 8.416], [2.208, 0.648, 5.651], [1.48, 7.64, 13.479], [6.967, -0.018, 11.44], [5.644, 7.27, 9.076], [8.572, 8.434, 11.379], [8.424, 1.606, 10.005], [8.962, 6.721, 6.598], [2.583, 6.91, 12.504], [8.94, 5.704, 7.878], [10.147, 10.12, 5.563], [2.332, 5.602, 11.593], [7.987, 1.631, 8.394], [7.657, 6.452, 5.628], [0.04, 3.918, 9.035], [5.44, 9.821, 7.525], [5.764, 9.775, 5.918], [8.961, 4.293, 8.675], [3.929, 9.784, 12.259], [7.043, 8.906, 11.219], [0.73, 1.469, 8.834], [3.611, 1.467, 5.999], [2.461, 5.691, 5.486], [6.439, 4.645, 10.585], [8.666, 0.412, 7.597], [8.117, 1.107, 11.514], [1.766, 6.825, 7.733], [1.052, 10.421, 9.153], [6.324, 6.992, 7.672], [7.891, 4.405, 9.909], [3.754, 3.228, 10.871], [6.371, 1.542, 8.467], [6.106, 6.777, 6.066], [9.511, 0.292, 12.083], [8.414, 3.063, 7.745], [5.112, 5.533, 5.663], [2.337, 10.354, 10.098], [1.471, 6.856, 6.124], [6.403, 8.455, 9.845], [10.452, 9.563, 10.002], [4.819, 0.511, 5.323], [3.448, 4.453, 11.889], [8.879, 8.308, 7.003], [5.323, 3.474, 10.408], [3.632, 4.993, 7.71], [3.628, 3.132, 5.677], [0.88, 5.037, 12.072], [0.464, 2.495, 11.19], [9.984, 9.242, 11.506], [6.226, 8.251, 12.492], [1.202, 9.896, 6.069], [1.726, 8.403, 5.59], [6.96, 4.926, 13.714], [1.096, 9.805, 7.674], [4.09, 7.516, 8.753], [7.354, 10.024, 5.59], [7.749, 2.073, 12.729], [2.573, 3.204, 9.728], [0.978, 2.799, 9.727], [10.402, 6.494, 5.857], [4.293, 9.49, 22.88], [9.55, 9.485, 22.892], [5.44, 0.737, 23.314], [3.071, 9.433, 19.116], [1.972, 4.141, 19.649], [0.514, 2.485, 21.495], [1.636, 9.297, 17.656], [5.766, 5.989, 21.495], [5.436, 4.24, 23.309], [4.529, 4.929, 18.539], [4.289, 5.986, 22.879], [8.296, 2.485, 21.309], [5.959, 1.11, 17.615], [1.631, 0.737, 21.777], [7.112, 4.296, 19.767], [0.414, 7.61, 18.021], [0.075, 4.132, 15.91], [8.273, 6.002, 19.182], [0.517, 9.487, 21.497], [8.291, 5.989, 21.308], [1.934, 0.82, 19.544], [9.636, 4.244, 19.299], [1.748, 6.035, 17.744], [1.626, 7.736, 21.773], [8.434, 4.483, 16.292], [3.237, 2.418, 19.182], [7.115, 7.685, 19.635], [3.0, 0.742, 23.252], [0.302, 0.333, 17.563], [0.193, 7.731, 23.307], [3.24, 6.164, 19.164], [5.436, 7.737, 23.31], [0.714, 6.518, 14.378], [4.185, 0.368, 18.255], [8.254, 0.737, 23.27], [10.622, 4.721, 13.852], [4.29, 2.486, 22.882], [1.389, 1.391, 16.016], [3.039, 5.984, 21.29], [9.598, 7.628, 19.464], [1.627, 4.235, 21.774], [3.045, 9.498, 21.292], [2.438, 3.05, 17.455], [5.771, 9.49, 21.5], [8.67, 2.374, 19.229], [7.079, 5.333, 17.485], [2.996, 4.238, 23.248], [9.548, 2.483, 22.892], [0.511, 5.984, 21.492], [9.597, 5.941, 17.436], [8.251, 7.738, 23.265], [6.881, 4.238, 21.791], [0.193, 4.234, 23.309], [4.776, 2.388, 16.387], [3.043, 2.485, 21.291], [9.611, 0.491, 19.219], [2.997, 7.739, 23.242], [7.118, 0.788, 19.591], [8.24, 9.366, 19.159], [7.819, 8.639, 14.976], [9.545, 5.983, 22.891], [7.12, 9.877, 17.512], [8.25, 4.236, 23.265], [8.3, 9.495, 21.309], [0.712, 4.255, 17.961], [0.197, 0.734, 23.312], [1.72, 7.769, 19.675], [6.885, 0.738, 21.794], [4.185, 7.859, 18.87], [5.77, 2.487, 21.501], [6.88, 7.738, 21.792], [6.425, 3.682, 14.529], [6.862, 0.749, 15.459], [6.189, 6.206, 14.447], [0.436, 1.503, 12.551], [2.216, 8.697, 14.401], [5.186, 2.555, 18.919], [2.724, 3.589, 14.656], [7.377, 2.799, 17.668], [6.033, 4.066, 18.375], [3.566, 0.838, 14.677], [8.592, 2.756, 15.373], [8.546, 5.173, 14.211], [1.556, 0.323, 12.815], [9.623, 0.499, 15.863], [9.533, 9.106, 17.402], [8.132, 10.071, 16.058], [6.289, 8.02, 14.288], [3.093, 2.261, 15.689], [7.255, 2.114, 14.442], [0.115, 2.624, 13.832], [4.974, 8.74, 15.075], [10.277, 2.197, 15.552], [2.872, 10.106, 13.629], [10.194, 2.374, 17.701]]}, "run_times": ["melt and quench of 2 cells with the learned potential PET-MAD, 64 runs (167 atoms): 2,477 to 5,431 s each on 4 vCPUs (AMD EPYC, Intel Xeon).", "r²SCAN relaxation, 128 runs (167 atoms): 90 to 1,024 s each on 16 vCPUs (AMD EPYC, Intel Xeon).", "HSE06 single point, 4 runs (167 atoms): 403 to 511 s each on 16 vCPUs (AMD EPYC)."]}